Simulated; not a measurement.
{"material": "amorphous Si₂N₂O", "defect": "F in place of O", "method": "These results are calculated by density functional theory, in the hybrid HSE06 unless a key names another functional. The film is modelled by 6 periodic cells, with no surface, which were chosen from 32 for a low energy, a wide gap and few dangling bonds. First the learned potential PET-MAD-S 1.6 quenched 1 from the melt at about 60 K/ps, with springs to keep hot anions from pairing; learned NEP potentials quenched 5 from the melt at about 4 K/ps and a chosen density, with springs against gas molecules, and the learned PET-MAD-S 1.6 annealed those. r²SCAN then aged each by keeping whichever of over 100 local disturbances lowered it, and r²SCAN+rVV10 relaxed it to zero stress. Plain r²SCAN then relaxed its atoms once more. Each site is a random O atom of a cell. The film only relaxes about the defect, and isn't melted or annealed with it, so an impurity that was there during growth may be bonded otherwise. Our plane-wave PAW DFT code relaxed each charge at fixed volume and spin, first in r²SCAN (500 eV) from distorted starts and from the neighbouring charges' structures, and then in HSE06 (450 eV) from the best of those, at the k-point (¼, ¼, ¼), with Γ too for the band edges. Spin–orbit coupling and zero-point motion are left out. Charged cells have Kumagai and Oba's correction, and vertical levels that of Gake et al., both in our own code, with the film's dielectric constants from perturbation theory in r²SCAN, at Γ in one to three of its cells.", "known_error": "In our tests, mostly on vacancies, H and main-group guests in oxides and nitrides, a site's thermodynamic level in HSE06 moved by 0.05 eV in VASP at the same structures (root mean square), by 0.2 in a cell four times as large, and by 0.2 with 60% more starts, which moved a mean of six sites by 0.1. Most hardly moved, and a few by 1 eV or more. Those starts moved HSE06's vertical levels by 0.4 eV, and formation energies in both HSE06 and r²SCAN by 0.2, apart from two sites in Si₃N₄. Where we compared them, HSE06's gaps of such cells lay from about 1.5 eV under measured ones (SiO₂ and AlN) to about 1 over (Nb₂O₅), so whether a level near an edge is in a real film's gap isn't settled.", "check_against_measurements": "We found no measured level of an identified defect in an amorphous nitride. In HSE06, eleven vertical levels in amorphous oxides were 0.9 eV from measured absorption, photoemission and detrapping energies (root mean square), which misses our bar of 0.6, though an absorption also has the attraction that these leave out. The error in a change was 1.2 eV, against 2.1 for predicting none. HSE06's thermodynamic levels in two silicate glasses failed against redox potentials in melts: under 80% of pairs were in order, and changes were worse than predicting none. A melt compensates each charge and these cells don't, and the errors follow the defect's charge, by about 1 eV for each unit.", "definitions": "A level is the Fermi level at which two relaxed charges are equal in energy, whatever barrier lies between them. A vertical level keeps the atoms of its first charge, and has no attraction between electron and hole. Each method's edges are its own highest filled and lowest empty levels of the same cell with nothing added. They can be tail states, and they and the film's own traps can lie on the miscoordinated atoms that a fast quench leaves. U is the level at which a charge gains an electron less that at which it loses one. It is given only at sites where every carrier is on or beside the defect, so its mean needn't be the difference of the mean levels. A carrier counts as spread if under about half of it lies in a sphere of 15 atoms' volume. So small a cell can't hold a shallow, hydrogen-like state. A state with no unpaired electron is spin-restricted. Each method has its own state of each charge, which is the lowest that it found, except that one with a spread carrier has to be 0.7 eV lower to count, and one with a carrier trapped elsewhere 0.5 eV. Charges that weren't tried can be lower, as the film itself can trap further carriers. A bond is any contact within 0.45 Å of the covalent radii's sum that no third atom bridges at over 80°. Formation energies have the Fermi level at the method's own valence edge, and exchange atoms with F₂ molecules and O₂ molecules. They leave out what the glass itself gained, where undoing the defect shows a gain. An atom's spin or share is that in its Voronoi cell.", "charges_tried": ["+1", "0", "−1"], "site": "4 of 6", "place_angstrom": [7.08, 1.91, 0.96], "bonds_of_the_O_that_was_there_in_r2scan": "Si at 1.59, Si at 1.61 Å", "the_host_cells_atoms_by_number_of_bonds_in_r2scan": {"N": {"2": 1, "3": 42, "4": 1}, "O": {"2": 21, "3": 1}, "Si": {"4": 43, "5": 1}}, "structure_before_relaxing_made_from_the_r2scan_host": {"lattice_angstrom": [[10.914, -0.054, 0.13], [-0.053, 10.966, 0.241], [0.13, 0.241, 10.804]], "positions_angstrom": {"N1": [7.07, 7.89, 7.65], "N2": [8.35, 8.56, 3.06], "N3": [9.15, 5.31, 3.82], "N4": [4.66, 2.95, 1.29], "N5": [0.16, 7.31, 9.92], "N6": [0.18, 7.77, 3.77], "N7": [9.4, 1.36, 2.13], "N8": [4.72, 7.59, 9.45], "N9": [7.15, 4.11, 5.3], "N10": [1.96, 6.48, 0.44], "N11": [10.13, 6.5, 1.86], "N12": [2.48, 6.41, 8.42], "N13": [0.32, 10.53, 9.38], "N14": [7.04, 9.57, 5.29], "N15": [10.69, 0.41, 7.08], "N16": [4.58, 2.88, 9.33], "N17": [0.65, 8.8, 1.21], "N18": [1.11, 5.06, 3.79], "N19": [4.57, 0.67, 7.57], "N20": [6.7, 1.43, 5.86], "N21": [6.26, 9.37, 9.93], "N22": [10.74, 10.15, 3.73], "N23": [9.74, 8.45, 8.15], "N24": [2.72, 9.41, 2.91], "N25": [6.81, 4.29, 10.28], "N26": [9.08, 0.67, 4.9], "N27": [0.22, 2.04, 4.36], "N28": [8.83, 8.58, 10.92], "N29": [4.14, 2.86, 6.56], "N30": [2.09, 1.67, 8.58], "N31": [4.63, 4.91, 4.65], "N32": [6.81, 4.12, 2.55], "N33": [9.22, 5.74, 6.67], "N34": [9.28, 2.9, 6.58], "N35": [4.42, 7.42, 1.33], "N36": [1.86, 0.17, 0.3], "N37": [9.03, 4.03, 0.93], "N38": [4.16, 11.0, 5.42], "N39": [3.83, 0.69, 2.48], "N40": [4.1, 5.25, 10.42], "N41": [7.07, 0.14, 3.15], "N42": [5.15, 9.08, 3.41], "N43": [2.75, 3.19, 3.56], "N44": [4.99, 5.14, 7.8], "O45": [4.12, 9.87, 0.55], "O46": [9.26, 8.27, 5.68], "O47": [2.71, 5.19, 6.16], "O48": [8.5, 10.62, 9.13], "O49": [2.2, 10.32, 7.25], "O50": [0.53, 4.55, 7.42], "O51": [0.39, 3.21, 2.02], "O52": [0.66, 7.03, 6.59], "O53": [3.16, 6.91, 3.8], "O54": [2.4, 3.08, 10.89], "O55": [7.64, 10.5, 0.95], "O56": [7.62, 6.35, 1.67], "O57": [9.33, 3.99, 8.99], "O58": [6.92, 3.19, 7.84], "O59": [5.27, 2.46, 3.88], "O60": [7.24, 6.82, 5.12], "O61": [8.61, 6.26, 9.69], "O62": [4.64, 9.01, 7.33], "O63": [10.91, 2.27, 10.65], "O64": [2.31, 8.95, 9.78], "O65": [3.49, 5.1, 2.18], "Si66": [10.14, 1.57, 5.9], "Si67": [4.92, 8.69, 10.79], "Si68": [10.18, 0.81, 3.57], "Si69": [3.12, 10.66, 1.51], "Si70": [9.83, 4.28, 7.47], "Si71": [10.1, 2.67, 1.21], "Si72": [4.06, 10.4, 3.85], "Si73": [8.49, 4.71, 10.17], "Si74": [4.24, 4.56, 6.29], "Si75": [7.34, 8.14, 6.09], "Si76": [5.95, 3.99, 4.05], "Si77": [0.45, 7.12, 0.78], "Si78": [3.76, 2.05, 8.1], "Si79": [3.02, 5.13, 3.75], "Si80": [7.46, 0.29, 4.84], "Si81": [9.49, 7.61, 9.65], "Si82": [1.08, 3.31, 3.5], "Si83": [1.27, 9.93, 10.63], "Si84": [4.96, 1.43, 6.0], "Si85": [6.85, 9.4, 3.58], "Si86": [3.91, 3.59, 10.72], "Si87": [3.82, 10.33, 7.02], "Si88": [7.53, 2.85, 6.39], "Si89": [4.01, 2.37, 2.79], "Si90": [1.83, 7.37, 9.63], "Si91": [4.12, 6.09, 8.93], "Si92": [8.19, 5.49, 5.26], "Si93": [9.91, 10.19, 8.44], "Si94": [7.82, 0.76, 1.75], "Si95": [9.74, 8.76, 4.12], "Si96": [0.96, 9.08, 2.88], "Si97": [5.79, 8.5, 8.45], "Si98": [8.3, 4.97, 2.28], "Si99": [8.69, 7.56, 1.66], "Si100": [5.88, 3.93, 8.82], "Si101": [3.5, 6.02, 0.91], "Si102": [1.57, 5.78, 7.13], "Si103": [6.31, 3.32, 1.07], "Si104": [1.55, 1.88, 10.25], "Si105": [3.93, 7.98, 2.88], "Si106": [10.0, 7.32, 6.88], "Si107": [7.79, 9.88, 10.4], "Si108": [1.26, 0.34, 7.84], "Si109": [10.73, 6.05, 3.49], "F110": [7.08, 1.91, 0.96]}}, "gap_in_hse06_ev": 4.78, "gap_in_r2scan_ev": 3.81, "levels": [{"charges": "+1/0", "above_valence_edge_in_hse06_ev": 3.88, "below_conduction_edge_in_hse06_ev": 0.89, "above_valence_edge_in_r2scan_ev": 3.16, "notes_on_hse06": ["Here the spin changes on the atoms beside the F, and hardly on the F itself."]}, {"charges": "0/−1", "above_valence_edge_in_hse06_ev": 3.61, "below_conduction_edge_in_hse06_ev": 1.17, "above_valence_edge_in_r2scan_ev": 3.03, "notes_on_hse06": ["Here a carrier lies mainly on the film's atoms beyond the defect's first neighbours at charge −1, in a trap that the film has anyway or that the defect made."]}, {"charges": "+1/−1", "above_valence_edge_in_hse06_ev": 3.75, "below_conduction_edge_in_hse06_ev": 1.03, "above_valence_edge_in_r2scan_ev": 3.09, "notes_on_hse06": ["Here a carrier lies mainly on the film's atoms beyond the defect's first neighbours at charge −1, in a trap that the film has anyway or that the defect made."]}], "vertical_levels": [{"from_charge": "0", "to_charge": "+1", "above_valence_edge_in_hse06_ev": 1.6, "below_conduction_edge_in_hse06_ev": 3.17}], "states_in_hse06": [{"charge": "+1", "unpaired_electrons": 0, "lowest_of_the_charges_tried_at_fermi_levels": "below 3.75 eV", "formation_energy_in_hse06_ev": -1.15, "formation_energy_in_r2scan_ev": -0.48, "correction_included_in_hse06_ev": 0.27, "bonds_of_the_added_F": "Si at 1.68, Si at 1.77 Å", "unpaired_electrons_tried_in_either_method": [0], "starts": {"HSE06": 1, "r²SCAN": 8}, "largest_force_ev_per_angstrom": 0.007, "relaxed_positions_of_atoms_that_moved_over_0.15_angstrom": {"O55": [7.62, 10.63, 0.84], "Si103": [6.25, 3.51, 1.09]}}, {"charge": "0", "unpaired_electrons": 1, "carriers": "on or beside the defect", "formation_energy_in_hse06_ev": 2.73, "formation_energy_in_r2scan_ev": 2.68, "bonds_of_the_added_F": "Si at 1.57 Å", "atoms_with_most_spin": [{"atom": "Si103", "spin": 0.55, "from_the_added_atom_angstrom": 2.6, "bonds": "N at 1.74, N at 1.77, N at 1.82 Å"}], "other_minima": [{"uncorrected_energy_over_this_in_hse06_ev": -0.34, "unpaired_electrons": 1, "carriers": "some trapped elsewhere in the film"}], "unpaired_electrons_tried_in_either_method": [1], "starts": {"HSE06": 2, "r²SCAN": 16}, "largest_force_ev_per_angstrom": 0.013, "relaxed_positions_of_atoms_that_moved_over_0.15_angstrom": {"Si103": [5.88, 4.27, 1.1]}}, {"charge": "−1", "unpaired_electrons": 0, "carriers": "some trapped elsewhere in the film", "lowest_of_the_charges_tried_at_fermi_levels": "above 3.75 eV", "formation_energy_in_hse06_ev": 6.34, "formation_energy_in_r2scan_ev": 5.71, "correction_included_in_hse06_ev": 0.34, "bonds_of_the_added_F": "Si at 1.56 Å", "shortest_new_or_shortened_unbridged_contacts_between_the_films_cations": ["Si101–Si103 at 2.39 Å"], "trapped_pairs": [{"what": "a pair of electrons", "mainly_on": [{"atom": "Si103", "share": 0.33, "from_the_added_atom_angstrom": 2.9, "bonds": "N at 1.80, N at 1.81, N at 1.89, Si at 2.39 Å"}, {"atom": "Si101", "share": 0.14, "from_the_added_atom_angstrom": 5.1, "bonds": "O at 1.60, N at 1.77, N at 1.77, N at 1.84, Si at 2.39 Å"}, {"atom": "N40", "share": 0.11, "from_the_added_atom_angstrom": 4.7, "bonds": "Si at 1.68, Si at 1.68, Si at 1.77 Å"}]}], "other_minima": [{"uncorrected_energy_over_this_in_hse06_ev": 0.22, "unpaired_electrons": 0}, {"uncorrected_energy_over_this_in_hse06_ev": 0.56, "unpaired_electrons": 2}, {"uncorrected_energy_over_this_in_hse06_ev": 2.21, "unpaired_electrons": 2}], "unpaired_electrons_tried_in_either_method": [0, 2], "starts": {"HSE06": 4, "r²SCAN": 29}, "largest_force_ev_per_angstrom": 0.029, "relaxed_positions_of_atoms_that_moved_over_0.15_angstrom": {"N5": [0.29, 7.39, 9.94], "N10": [2.17, 6.55, 0.38], "N25": [6.75, 4.47, 10.26], "N32": [6.74, 4.3, 2.6], "N40": [3.93, 5.12, 10.26], "O61": [8.77, 6.26, 9.71], "O65": [3.21, 5.17, 2.17], "Si77": [0.63, 7.08, 0.78], "Si101": [3.82, 5.92, 0.9], "Si103": [5.74, 4.51, 1.1]}}]}